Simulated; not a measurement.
{"property": "capture of carriers at a defect's level", "host": "diamond", "formula": "C", "space_group": "Fd-3m", "defect": "Mg on a site of C next to S on a site of C", "symbol": "Mg_C–S_C", "level": "(0/-1)", "series": ["Capture at the levels of Mg_C–S_C in diamond", "Capture at the (0/-1) level of Mg_C in diamond, alone and with a neighbouring defect", "Capture at the (0/-1) level of S_C in diamond, alone and with a neighbouring defect"], "method": "Every value is calculated by DFT, and not measured, in our plane-wave PAW DFT code. Each is under its method's name: the screened hybrid HSE06; DD-r²SCAN, which is r²SCAN with a share of 1/ε∞ = 0.173 of unscreened exact exchange; the middle-range hybrid HISS; or plain r²SCAN, whose gap is too narrow. The cell has 216 sites, on r²SCAN's lattice, with a shifted 2×2×2 k-mesh and smooth cutoffs centred on 390 eV (HSE06, DD-r²SCAN, HISS and r²SCAN). Each charge's start came from a search of many sites, shapes and spins in r²SCAN and HSE06, on an earlier build. HSE06 relaxed those starts. To find two states that a downhill path joins, one charge's structure is then given the other charge and relaxed. Each method relaxed both states at those spins, and followed each along the line through the minima, with closed shells kept unpolarised. Lower electronic states were searched for at both minima's structures, and not at the other points. The points take a looser SCF tolerance than the default, which moved a test's energy by under 0.2 meV. Where the carrier leaves its orbital on the defect, the difference of the two curves is extended as a straight line. Levels have Kumagai and Oba's correction (Phys. Rev. B 89, 195205), and count from that method's own band edges. Cross-sections follow Alkauskas, Yan and Van de Walle (Phys. Rev. B 90, 075202), on each method's anharmonic curves. All take HSE06's electron–phonon coupling with the bands within 26 meV of the edge, uncorrected for the cell's charge, and a point charge's Sommerfeld factor at HSE06's harmonic mean mass. That analysis is by our own code. There is no spin–orbit coupling, dispersion term, vibrational entropy or narrowing of the gap by vibrations.", "lab_check": {"result": "This kind missed most of the marks that were set before it was compared with measurements. Only its levels passed. The figures are HSE06's, mostly for Si, Ge and GaN, and no gate oxide or silicon nitride was checked.", "levels": "Passed in HSE06 and DD-r²SCAN, and missed in the other two. 55 of 57 were found, and missed by 0.13 eV on average (10% of the gap), and by up to 0.67. DD-r²SCAN's missed by 0.13, HISS's by 0.18 and r²SCAN's by 0.28. Differences within a host missed by 0.14 eV, which is 90% of their mean size, though those over 0.2 eV had the right sign in 93% of pairs. The only three in oxides (Ga₂O₃ and ZnO) were all about 0.4 eV too shallow (34 to 71% of their depth). HSE06's gaps of GaN and AlN are 8% too narrow, and the other hybrids' 5 to 16% too wide. Oxides' gaps may be further off.", "relaxation_energies": "Missed. 20 were too large by 0.17 eV on average (53% of the measured mean), as an offset and not a factor, and the other hybrids' were larger still. In GaN about 0.07 eV of that comes from how the measured ones are defined. Changes within a host were good to 28%, and those over 0.1 eV had the right sign in 96% of pairs. Ten phonon energies were 37% too low, largely as they leave out the ions beyond the cell.", "light": "Missed. All 16 energies were too low, by 0.45 eV on average (17%; DD-r²SCAN's missed by 12% and HISS's by 11%) and by up to 1.3 in ZnO, though changes over 0.2 eV within a host all had the right sign. Ten widths in GaN were within 11% on average, but their order was unreliable.", "cross_sections": "Missed badly. 30 of 44 got a value. The 16 that release under three times their relaxation energy were off by a median factor of 10, and by up to 10⁵. The other 14 were off by a median factor of about 6,000, and by up to 10¹⁰ or more, nearly all too low, as were all 7 at attractive centres.", "barriers": "Missed. The cross-sections' own had a value for only 11, which missed by 0.02 eV on average, or as much as their size. Of the 16 classical barriers on the curves, 8 were under 0.1 eV, and the rest were 0.12 to 2.3 eV. So a high barrier or a small cross-section here doesn't show that the real capture is slow."}, "known_error": "A random sample, of 69 levels of 25 defects, was repeated in HSE06 in a cell about twice as large, at one k-point. In gaps over 2 eV the levels moved by 0.3% of the gap on average, the relaxation energies by 1.5% of their mean and the barriers by 5% of theirs. In narrower gaps those were 1.3%, 7% and 27%, the last mostly in a few cases. Cross-sections typically moved under twofold, but at worst by over 10⁵ (in Ge). By the later, fuller set of those repeats, about one in nine distances between the minima, and one in seven Huang–Rhys factors, moved by 10% or more. Searching 26 crossings in all coordinates changed their barriers by about 20% of their mean, and lowered 5 by over 0.1 eV. In a small cell, VASP's HSE06 repeated 172 sums of the two relaxation energies to 0.3% of their mean in the wider gaps, and to 0.5% in the narrower. In one more it ended in another electronic state, and was 55% higher. A barrier that rests on an extended curve is rough. Searching 61 defects again, with three times the random moves, found a lower state at 7 of their 183 stable charges (4%).", "definitions": "Q is the mass-weighted distance along the straight line from the higher charge's minimum (x = 0) to the lower's (x = 1). A charge's relaxation energy is its energy at the other's structure above its own minimum. Its phonon energy is from the cell's curvature along Q about that minimum, and its Huang–Rhys factor counts the phonons in its relaxation. A barrier on the curves is the least classical energy at which the two states meet, with the carrier at its band's edge. Tunnelling or a crossing off the line can make a real activation energy far lower, and a repulsive centre's field adds to it. Marcus's is (released − λ)²/4λ, for the mean relaxation energy λ, where the two are within twofold. A capture is inverted if it releases more than the final charge's relaxation energy. Light's energies are vertical ones, between the level and that band's edge. They're given where they lie in the gap and both charges keep the carrier on the defect, and don't show that it glows. A width is at half height, for a Gaussian. It takes one vibration along the line for all those in the cell, and so is narrower than they would give wherever soft and stiff ones both take part. A cross-section is for direct capture by many phonons alone, into one final structure, and is the coefficient over √(3kT/m), with the density-of-states mass. It leaves out capture through excited or hydrogen-like states, other vibrations, Auger capture and light, so a real one can be far larger. The carrier is taken to be in its band, though many oxides trap holes by themselves. A host's atom between the sites, with an empty site beside it, has sometimes just swung aside by about 1 Å, with its bonds whole. A small v is a vacancy.", "notes_with_values_in_HSE06_unless_they_name_another_method": ["Some of these results are doubtful; see the notes after them."], "band_gap_eV": {"HSE06": 5.29, "DD-r²SCAN": 5.59, "HISS": 6.02, "r²SCAN": 4.36}, "level_above_valence_band_eV": {"HSE06": 5.25, "DD-r²SCAN": 5.33, "HISS": 5.72, "r²SCAN": 4.57}, "distance_between_the_minima_u½Å": {"HSE06": 0.72, "DD-r²SCAN": 0.75, "HISS": 0.84, "r²SCAN": 0.59}, "longest_move_of_an_atom_Å": {"HSE06": 0.09, "DD-r²SCAN": 0.1, "HISS": 0.12, "r²SCAN": 0.08}, "states": [{"charge": 0, "net_spin_μB": 0, "structure_in_HSE06": "One S lies on a 4-fold site of C, with 3 C at 1.73 Å and 1 Mg at 2.15 Å. One Mg lies 0.79 Å from a 4-fold site of C, with 9 C at 1.80 to 2.30 Å and 1 S at 2.15 Å. Those two atoms are 2.16 Å apart.", "relaxation_energy_eV": {"HSE06": 0.45, "DD-r²SCAN": 0.5, "HISS": 0.66, "r²SCAN": 0.29}, "phonon_energy_meV": {"HSE06": 92, "DD-r²SCAN": 94, "HISS": 99, "r²SCAN": 88}, "Huang_Rhys_factor": {"HSE06": 4.9, "DD-r²SCAN": 5.3, "HISS": 6.7, "r²SCAN": 3.3}}, {"charge": -1, "net_spin_μB": 1, "structure_in_HSE06": "One S lies on a 4-fold site of C, with 3 C at 1.70 to 1.90 Å and 1 Mg at 2.11 Å. One Mg lies 0.75 Å from a 4-fold site of C, with 9 C at 1.80 to 2.35 Å and 1 S at 2.11 Å. Those two atoms are 2.11 Å apart.", "relaxation_energy_eV": {"HSE06": 0.25, "DD-r²SCAN": 0.28, "HISS": 0.37, "r²SCAN": 0.15}, "phonon_energy_meV": {"HSE06": 67, "DD-r²SCAN": 68, "HISS": 71, "r²SCAN": 63}, "Huang_Rhys_factor": {"HSE06": 3.8, "DD-r²SCAN": 4.1, "HISS": 5.2, "r²SCAN": 2.5}}], "electron_capture": {"reaction": "Mg_C–S_C(0) + e⁻ → Mg_C–S_C(-1)", "centre": "neutral", "energy_released_eV": {"HSE06": 0.05, "DD-r²SCAN": 0.25, "HISS": 0.3, "r²SCAN": -0.22}, "barrier_on_the_curves_eV": {"HSE06": 0.06, "DD-r²SCAN": 0.0, "HISS": 0.01}, "Marcus's_barrier_eV": {"HSE06": 0.07, "DD-r²SCAN": 0.01, "HISS": 0.02, "r²SCAN": 0.22}, "absorbed_light_that_frees_the_carrier_eV": {"HSE06": 0.5, "DD-r²SCAN": 0.75, "HISS": 0.96, "r²SCAN": 0.07}, "direct_multiphonon_cross_section_at_300_K_cm²": {"HSE06": 2.2e-15, "DD-r²SCAN": 2.1e-14, "HISS": 1.8e-14}, "its_range_among_the_hybrids_in_decades": 1.0, "in_HSE06": {"coupling_eV_per_u½Å": 0.13, "coupling_taken_at": "Mg_C–S_C(-1)", "Sommerfeld_factor_at_300_K": 1.0, "coefficient_at_300_K_cm³_per_s": 3.7e-08, "cross_section_cm²": {"150 K": 3e-15, "450 K": 2e-15}, "its_activation_energy_near_300_K_eV": -0.01}}, "hole_capture": {"reaction": "Mg_C–S_C(-1) + h⁺ → Mg_C–S_C(0)", "centre": "attractive", "energy_released_eV": {"HSE06": 5.25, "DD-r²SCAN": 5.33, "HISS": 5.72, "r²SCAN": 4.57}, "barrier_on_the_curves_eV": {"HSE06": "over 2.5", "DD-r²SCAN": "over 2.5", "HISS": "over 2.5", "r²SCAN": "over 2.5"}, "Marcus's_barrier_eV": {"HSE06": "over 2.5", "DD-r²SCAN": "over 2.5", "HISS": "over 2.5", "r²SCAN": "over 2.5"}, "emitted_light_eV": {"HSE06": 4.79, "DD-r²SCAN": 4.84, "HISS": 5.06, "r²SCAN": 4.28}, "its_width_at_0_K_eV": {"HSE06": 0.48, "DD-r²SCAN": 0.5, "HISS": 0.58, "r²SCAN": 0.4}, "doubts_on_the_cross_section": "In HSE06 the capture releases over three times its relaxation energy, where one vibration gives far too little, and other routes usually take over. An attractive centre often captures much faster through its hydrogen-like states.", "direct_multiphonon_cross_section_at_300_K_cm²": {"HSE06": "under 1e-24", "DD-r²SCAN": "under 1e-24", "HISS": "under 1e-24", "r²SCAN": "under 1e-24"}, "in_HSE06": {"coupling_eV_per_u½Å": 0.038, "coupling_taken_at": "Mg_C–S_C(-1)", "Sommerfeld_factor_at_300_K": 16.0}}, "agreement_between_methods": {"the_level_lies": {"in the gap's upper half": "HSE06, DD-r²SCAN and HISS", "outside the gap": "r²SCAN"}, "the_lower_barrier_on_the_curves_is": {"the electron's": "HSE06, DD-r²SCAN, HISS and r²SCAN"}, "the_electron's_capture_is": {"not inverted": "HSE06, DD-r²SCAN, HISS and r²SCAN"}, "the_hole's_capture_is": {"inverted": "HSE06, DD-r²SCAN, HISS and r²SCAN"}, "range_of_λ_among_the_hybrids_as_percent_of_its_mean": 39}, "atoms_in_HSE06": {"orbital_that_takes_the_carrier": "By Löwdin's projections at x = 0.5 and one k-point, which can make like atoms differ, it has 27% on S1 (mostly p) and 22% on C1 (mostly p), and 10% on the half of the atoms that is furthest from the defect.", "bonds_and_near_distances_that_change_most_Å_from_0_to_-1": ["C1–S1 1.732 → 1.903", "C9–Mg1 2.303 → 2.347", "S1–Mg1 2.155 → 2.112", "C1–C10 1.525 → 1.490", "C7–Mg1 2.008 → 2.041", "C8–Mg1 2.008 → 2.041"], "columns": "atom | place at x = 0, in Å from the defect's middle | move to x = 1, in Å | moments at x = 0 and 1, in μB", "nearest_atoms": ["S1 | 0.62 -0.62 -0.62 | 0.07 0.04 0.04 | 0.00 0.28", "Mg1 | -0.62 0.62 0.62 | 0.04 -0.02 -0.02 | 0.00 0.01", "C1 | -0.24 -1.68 -1.68 | -0.04 -0.06 -0.06 | 0.00 0.20", "C2 | 1.68 -1.68 0.24 | 0.01 -0.01 0.00 | 0.00 0.03", "C3 | 1.68 0.24 -1.68 | 0.01 0.00 -0.01 | 0.00 0.03", "C4 | 0.98 1.20 1.20 | 0.00 0.04 0.04 | 0.00 0.03", "C5 | -1.20 1.20 -0.98 | -0.01 0.01 0.01 | 0.00 0.01", "C6 | -1.20 -0.98 1.20 | -0.01 0.01 0.01 | 0.00 0.01", "C7 | -1.99 0.09 1.99 | 0.00 0.00 0.00 | 0.00 0.00", "C8 | -1.99 1.99 0.09 | 0.00 0.00 0.00 | 0.00 0.00", "C9 | -2.85 1.04 1.04 | 0.00 0.00 0.00 | 0.00 0.00", "C10 | 0.72 -2.52 -2.52 | -0.02 -0.01 -0.01 | 0.00 0.02"]}, "curves_in_HSE06": {"columns": "x | Q in u½Å | the cell's energy in eV above its own minimum, of Mg_C–S_C(0) | of Mg_C–S_C(-1). Brackets mark a point that the curve leaves out, as one charge's electrons are changing their state there or before it, and a dash one that wasn't obtained.", "points": ["-1.83 | -1.32 | 2.648 | –", "-1.42 | -1.03 | 1.440 | –", "-0.99 | -0.72 | 0.636 | –", "-0.53 | -0.38 | 0.165 | (0.334)", "0.00 | 0.00 | 0.000 | 0.252", "0.25 | 0.18 | 0.032 | 0.146", "0.50 | 0.36 | 0.123 | 0.067", "0.75 | 0.54 | 0.265 | 0.017", "1.00 | 0.72 | 0.454 | 0.000", "1.72 | 1.24 | 1.210 | 0.153", "2.41 | 1.75 | 2.198 | 0.603", "3.15 | 2.28 | 3.467 | 1.391", "3.95 | 2.86 | 5.083 | 2.584"]}, "host_crystal": {"primitive_cell_Å": ["0.0000 1.7799 -1.7799", "-1.7799 -1.7799 0.0000", "0.0000 1.7799 1.7799"], "supercell_matrix": [[-3, 0, 3], [-3, 0, -3], [-3, -6, -3]], "nearest_image_Å": 10.7, "means_over_directions_in_r²SCAN": {"optical_permittivity": 5.78, "static_permittivity": 5.78}, "masses_of_one_band_and_valley_in_HSE06": {"electron": {"density_of_states": 0.48, "harmonic_mean": 0.37}, "hole": {"density_of_states": 0.61, "harmonic_mean": 0.33}}}, "notes_on_the_results": {"notes_with_values_in_HSE06_unless_they_name_another_method": ["In r²SCAN the level lies outside the gap, so one of the two charges would give up its carrier to a band."]}, "run_times": ["HSE06 relaxation and search for lower electronic states in our DFT code, 3 runs (216 atoms): 24 to 32 s each on one H100.", "HSE06 in our DFT code: both charges' relaxations, the points of both curves, and the searches for lower electronic states (216 atoms): 207 s on one H100.", "HSE06 relaxation of the perfect supercell, and band edges in the primitive cell, in our DFT code (216 atoms): 9 s on one H200.", "HSE06 electron–phonon couplings with the band edges in our DFT code (216 atoms): 122 s on one H100.", "DD-r²SCAN in our DFT code: both charges' relaxations, the points of both curves, and the searches for lower electronic states (216 atoms): 203 s on one H100.", "DD-r²SCAN relaxation of the perfect supercell, and band edges in the primitive cell, in our DFT code (216 atoms): 15 s on one H200.", "HISS in our DFT code: both charges' relaxations, the points of both curves, and the searches for lower electronic states (216 atoms): 289 s on one H100.", "HISS relaxation of the perfect supercell, and band edges in the primitive cell, in our DFT code (216 atoms): 27 s on one H200.", "r²SCAN in our DFT code: both charges' relaxations, the points of both curves, and the searches for lower electronic states (216 atoms): 1,159 s on 32 vCPUs (AMD EPYC 9755).", "r²SCAN relaxation of the perfect supercell, and band edges in the primitive cell, in our DFT code (216 atoms): 27 s on 32 vCPUs (Intel Xeon)."]}